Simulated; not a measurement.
{"layers_of": "CH3O", "formula": "CH3O", "series": "Only the coverage changes.", "face": "Ir(111)", "about": "Part of a network of reactions for the thermal atomic layer deposition of Ir on itself. The slab was cut from the crystal at rev-vdW-DF2's lattice (a = 3.859 Å), and is 11.1 Å thick, with its lowest 67% of atoms held. In rev-vdW-DF2's tests of this slab with Cl, CO and an adatom, a finer k-mesh than the energies' moved an energy of adsorption by up to 0.02 eV (1.0%), a wider cell (where the site was the same) by 0.05 eV (2.3%), and more held layers by 0.06 eV (2.9%), where the percentages are of those energies' mean size.", "method": "Plane-wave PAW DFT in our DFT code. rev-vdW-DF2 made the structures and vibrations, from starts that learned potentials proposed, and r²SCAN+rVV10, optB88-vdW and RPBE are single points on those structures. optB88-vdW is close kin to rev-vdW-DF2, so their agreement shows little. RPBE has no dispersion, so it binds large fragments too weakly, to the slab and to each other. A star marks what is adsorbed. Energies are electronic, with no zero-point energy unless they say so. PET-MAD ran with D3 dispersion. The slab is Ir96, with its lowest 64 atoms held, in a cell of 1.03 nm² by 27.5 Å, with a dipole correction. Its k-mesh is 2×2 shifted for structures and 3×3 shifted for energies, which are extrapolated from a Gaussian smearing of 0.2 eV. Each energy had a search for lower electronic states. rev-vdW-DF2's also tested for a magnet, and the other methods have spin only where it found one. Each layer is the lowest that was found with every copy whole and touching the slab, and with no atom of the slab over about 1.8 Å from its site. It has to repeat with the cell, so an order that doesn't fit is missed. Copies may not come within bonding distance, of about 1.25 single bonds, except by metal, Si or B atoms, or as bare P. Nothing here tests a layer against breaking up, or against a compound of the film.", "known_errors": ["Against 9 binding energies of H, O and small molecules on Ru, Rh and Ir, derived from measurements, the mean absolute error was 0.33 eV (29% of the mean size) in rev-vdW-DF2, 0.49 (43%) in r²SCAN+rVV10, 0.33 (29%) in optB88-vdW and 0.29 (25%) in RPBE. In rev-vdW-DF2, all of them were too strong. RPBE's error is mostly that of NH₃ and two alkanes, which it binds too weakly or not at all. In rev-vdW-DF2, 7 differences between them of over 0.2 eV (0.61 on average) were 25% off, and 100% had the right sign. So rev-vdW-DF2 missed our pass mark (0.2 eV and 25%, with differences under 50% off and 85% right in sign). Trends between faces are barely tested. No measured case had a halogen, a precursor or a large ligand, or was on Mo or a compound.", "Against the 7 densest layers seen in vacuum on Ru and Rh, the mean absolute error was 0.10 of a layer (17% of the mean size) in rev-vdW-DF2, 0.14 (23%) in r²SCAN+rVV10, 0.10 (17%) in optB88-vdW and 0.08 (14%) in RPBE. Ours end where one more molecule binds by under 30 kT, partly at assumed temperatures, and Cl's and Br's were 56% and 31% too dense in rev-vdW-DF2, though slow sticking may limit the measured ones. Against 2 measured falls of binding with coverage on Ru, the mean absolute error was 0.18 eV (41% of the mean size) in rev-vdW-DF2, 0.15 (34%) in r²SCAN+rVV10, 0.18 (40%) in optB88-vdW and 0.07 (16%) in RPBE. So rev-vdW-DF2 met our pass mark (20% in the layers, and 0.2 eV and 50% in the falls). No measured case was of a large ligand, or on Mo or a compound.", "For 42 random fragments and faces, a search twice as long from another seed differed by 0.010 eV a copy on average over 216 counts (4% of their mean change with coverage), and 0.24 at worst, where no atom of the slab had moved by over 0.8 Å. Where one had, it was 0.037 eV a copy on average over 69 counts (11% of their mean change with coverage), and 0.23 at worst.", "In 54 random cases with no spin in the narrower cells, VASP's r²SCAN+rVV10 gave the changes in a copy's mean energy with coverage within 0.011 eV of this program's on average (2.4% of their mean size), and 0.05 eV at worst."], "search": "At each count the learned potential PET-MAD began 80 to 96 relaxations, of ordered and random arrangements and of changes to the lowest. Another learned potential also ranked the lowest, with short anneals. DFT relaxed up to 5 of each count, and a lower one may exist.", "reaction": "CH4(g) + H2O(g) → CH3O* + 1.5 H2(g)", "how_to_read": "A further copy's energy is the mean for those added since the row before. Structures have z from the clean slab's highest atom, and leave out H. Distances between copies leave out H. Only the last listed copy vibrates, with everything else still, and it needn't be a typical one.", "clean_face_in_rev-vdW-DF2": {"sides_Å": [[10.91, 0.0], [-5.46, 9.45]], "repeats_of_its_smallest_cell": 16, "work_function_eV": 5.75, "highest_atoms_Å": "Ir 0.00 0.00 -2.18; Ir -1.36 2.36 -2.18; Ir -2.72 4.72 -2.18; Ir -4.09 7.09 -2.18; Ir 2.73 0.00 -2.18; Ir 1.37 2.36 -2.18; Ir 0.00 4.72 -2.18; Ir -1.36 7.09 -2.18; Ir 5.46 0.00 -2.18; Ir 4.10 2.36 -2.18; Ir 2.73 4.72 -2.18; Ir 1.37 7.09 -2.18; Ir 8.19 0.00 -2.18; Ir 6.83 2.36 -2.18; Ir 5.46 4.72 -2.18; Ir 4.10 7.09 -2.18; Ir 0.01 1.57 0.00; Ir -1.35 3.93 0.00; Ir -2.72 6.29 0.00; Ir -4.08 8.66 0.00; Ir 2.74 1.57 0.00; Ir 1.38 3.93 0.00; Ir 0.01 6.29 0.00; Ir -1.35 8.66 0.00; Ir 5.47 1.57 0.00; Ir 4.11 3.93 0.00; Ir 2.74 6.29 0.00; Ir 1.38 8.66 0.00; Ir 8.20 1.57 0.00; Ir 6.83 3.93 0.00; Ir 5.47 6.29 0.00; Ir 4.11 8.66 0.00"}, "layers": [{"copies": 1, "per_nm²": 1.0, "each_further_copy_eV": {"rev-vdW-DF2": 1.13, "r²SCAN+rVV10": 1.09, "optB88-vdW": 1.07, "RPBE": 1.99, "range": "0.92 eV, 70% of their mean size (0.06 eV without RPBE)", "signs": "agree"}, "in_rev-vdW-DF2": {"copies_by_their_bonds": {"O to 3 Ir": 1}, "bonds_to_the_slab_Å": {"O–Ir": "2.18 to 2.19"}, "mean_bader_charge_e": -0.39, "work_function_eV": 5.02, "largest_move_of_a_slab_atom_Å": 0.06, "the_last_copy's_wavenumbers_cm-1": "83 86 165 284 314 317 956 1120 1122 1397 1423 1424 2939 3026 3027", "structure_Å": "C 2.72 7.88 2.92; O 2.73 7.87 1.48"}}, {"copies": 3, "per_nm²": 2.9, "each_further_copy_eV": {"rev-vdW-DF2": 1.11, "r²SCAN+rVV10": 1.12, "optB88-vdW": 1.01, "RPBE": 1.9, "range": "0.89 eV, 69% of their mean size (0.11 eV without RPBE)", "signs": "agree"}, "mean_of_all_copies_eV": {"rev-vdW-DF2": 1.11, "r²SCAN+rVV10": 1.11, "optB88-vdW": 1.03, "RPBE": 1.93}, "in_rev-vdW-DF2": {"copies_by_their_bonds": {"O to 1 Ir": 2, "O to 3 Ir": 1}, "bonds_to_the_slab_Å": {"O–Ir": "1.98 to 2.21"}, "to_the_nearest_other_copy_Å": "3.06 to 3.07", "mean_bader_charge_e": -0.39, "work_function_eV": 4.75, "largest_move_of_a_slab_atom_Å": 0.11, "the_last_copy_is_bonded": "O to 1 Ir", "the_last_copy's_wavenumbers_cm-1": "72 99 122 184 270 463 1013 1086 1111 1386 1392 1397 2787 2885 2940", "structure_Å": "C 0.02 3.25 2.90; O 0.01 3.17 1.46; C 7.44 0.99 2.91; O 8.38 1.59 2.07; C 3.45 0.87 2.90; O 2.56 1.57 2.06"}}, {"copies": 5, "per_nm²": 4.8, "each_further_copy_eV": {"rev-vdW-DF2": 1.13, "r²SCAN+rVV10": 1.14, "optB88-vdW": 1.03, "RPBE": 2.03, "range": "1.00 eV, 75% of their mean size (0.11 eV without RPBE)", "signs": "agree"}, "mean_of_all_copies_eV": {"rev-vdW-DF2": 1.12, "r²SCAN+rVV10": 1.12, "optB88-vdW": 1.03, "RPBE": 1.97}, "in_rev-vdW-DF2": {"copies_by_their_bonds": {"O to 1 Ir": 4, "O to 3 Ir": 1}, "bonds_to_the_slab_Å": {"O–Ir": "1.97 to 2.21"}, "to_the_nearest_other_copy_Å": "2.95 to 3.15", "mean_bader_charge_e": -0.39, "work_function_eV": 4.57, "largest_move_of_a_slab_atom_Å": 0.11, "the_last_copy_is_bonded": "O to 1 Ir", "the_last_copy's_wavenumbers_cm-1": "84 122 126 191 263 465 1020 1095 1115 1391 1399 1415 2844 2901 2935", "structure_Å": "C 3.11 5.21 2.80; O 2.94 6.39 2.06; C 8.23 0.30 2.74; O 8.20 1.54 2.09; C 3.73 1.26 2.88; O 2.68 1.73 2.07; C -0.08 3.06 2.90; O -0.02 3.12 1.46; C -0.46 7.03 2.96; O 0.01 6.06 2.06"}}, {"copies": 6, "per_nm²": 5.8, "each_further_copy_eV": {"rev-vdW-DF2": 1.16, "r²SCAN+rVV10": 1.16, "optB88-vdW": 1.05, "RPBE": 2.09, "range": "1.04 eV, 76% of their mean size (0.11 eV without RPBE)", "signs": "agree"}, "mean_of_all_copies_eV": {"rev-vdW-DF2": 1.13, "r²SCAN+rVV10": 1.13, "optB88-vdW": 1.03, "RPBE": 1.99}, "in_rev-vdW-DF2": {"copies_by_their_bonds": {"O to 1 Ir": 5, "O to 3 Ir": 1}, "bonds_to_the_slab_Å": {"O–Ir": "1.98 to 2.22"}, "to_the_nearest_other_copy_Å": "2.94 to 3.11", "mean_bader_charge_e": -0.39, "work_function_eV": 4.48, "largest_move_of_a_slab_atom_Å": 0.11, "the_last_copy_is_bonded": "O to 1 Ir", "the_last_copy's_wavenumbers_cm-1": "83 125 130 189 260 459 1024 1093 1116 1388 1396 1409 2836 2905 2931", "structure_Å": "C 3.18 5.19 2.77; O 2.93 6.37 2.06; C 8.30 0.33 2.74; O 8.26 1.55 2.07; C 3.87 1.39 2.85; O 2.74 1.73 2.08; C 0.03 3.01 2.92; O 0.02 3.10 1.48; C 7.55 4.73 2.84; O 6.63 4.00 2.06; C -0.30 7.05 2.97; O -0.06 6.02 2.05"}}, {"copies": 7, "per_nm²": 6.8, "each_further_copy_eV": {"rev-vdW-DF2": 1.07, "r²SCAN+rVV10": 1.01, "optB88-vdW": 0.95, "RPBE": 2.13, "range": "1.18 eV, 91% of their mean size (0.12 eV without RPBE)", "signs": "agree"}, "mean_of_all_copies_eV": {"rev-vdW-DF2": 1.12, "r²SCAN+rVV10": 1.11, "optB88-vdW": 1.02, "RPBE": 2.01}, "in_rev-vdW-DF2": {"copies_by_their_bonds": {"O to 1 Ir": 5, "O to 3 Ir": 2}, "bonds_to_the_slab_Å": {"O–Ir": "1.98 to 2.30"}, "to_the_nearest_other_copy_Å": "2.96 to 3.02", "mean_bader_charge_e": -0.4, "work_function_eV": 4.26, "largest_move_of_a_slab_atom_Å": 0.12, "the_last_copy_is_bonded": "O to 1 Ir", "the_last_copy's_wavenumbers_cm-1": "89 129 152 228 270 453 1012 1079 1111 1374 1378 1404 2714 2891 2946", "structure_Å": "C 0.24 7.21 2.94; O 0.01 6.12 2.08; C -0.07 3.19 2.93; O -0.02 3.16 1.49; C 3.43 1.11 2.93; O 2.51 1.69 2.04; C 5.66 8.90 2.78; O 6.77 8.44 2.06; C 7.14 5.38 2.91; O 6.91 5.47 1.49; C 7.24 1.52 2.93; O 8.35 1.65 2.08; C 3.35 4.76 2.82; O 4.30 4.05 2.07"}}, {"copies": 8, "per_nm²": 7.8, "each_further_copy_eV": {"rev-vdW-DF2": 1.57, "r²SCAN+rVV10": 1.46, "optB88-vdW": 1.46, "RPBE": 2.8, "range": "1.34 eV, 74% of their mean size (0.11 eV without RPBE)", "signs": "agree"}, "mean_of_all_copies_eV": {"rev-vdW-DF2": 1.18, "r²SCAN+rVV10": 1.15, "optB88-vdW": 1.08, "RPBE": 2.11}, "in_rev-vdW-DF2": {"copies_by_their_bonds": {"O to 1 Ir": 5, "O to 3 Ir": 3}, "bonds_to_the_slab_Å": {"O–Ir": "1.98 to 2.27"}, "to_the_nearest_other_copy_Å": "2.95 to 3.19", "mean_bader_charge_e": -0.42, "work_function_eV": 4.09, "largest_move_of_a_slab_atom_Å": 0.09, "the_last_copy_is_bonded": "O to 1 Ir", "the_last_copy's_wavenumbers_cm-1": "124 148 153 251 259 471 1022 1099 1120 1383 1403 1406 2869 2930 2953", "structure_Å": "C -1.77 7.74 2.90; O -1.30 8.79 2.09; C 9.61 3.01 2.94; O 9.81 4.09 2.07; C 4.52 7.74 2.90; O 4.05 8.79 2.08; C 4.05 3.01 2.94; O 3.86 4.09 2.06; C 6.83 0.63 2.93; O 6.83 0.75 1.50; C 1.37 5.77 2.92; O 1.37 5.59 1.49; C 1.37 0.92 2.95; O 1.37 0.80 1.52; C 6.83 4.83 2.90; O 6.83 3.72 2.04"}}, {"copies": 9, "per_nm²": 8.7, "each_further_copy_eV": {"rev-vdW-DF2": 2.21, "r²SCAN+rVV10": 2.2, "optB88-vdW": 2.09, "RPBE": 3.54, "range": "1.45 eV, 58% of their mean size (0.12 eV without RPBE)", "signs": "agree"}, "mean_of_all_copies_eV": {"rev-vdW-DF2": 1.29, "r²SCAN+rVV10": 1.27, "optB88-vdW": 1.19, "RPBE": 2.27}, "in_rev-vdW-DF2": {"copies_by_their_bonds": {"O to 1 Ir": 6, "O to 3 Ir": 2, "O to 2 Ir": 1}, "bonds_to_the_slab_Å": {"O–Ir": "1.96 to 2.32"}, "to_the_nearest_other_copy_Å": "2.68 to 3.20", "mean_bader_charge_e": -0.41, "work_function_eV": 4.09, "largest_move_of_a_slab_atom_Å": 0.11, "the_last_copy_is_bonded": "O to 1 Ir", "the_last_copy's_wavenumbers_cm-1": "128 171 225 264 274 428 1020 1075 1105 1388 1399 1411 2886 2924 3028", "structure_Å": "C -1.98 8.64 3.10; O -1.12 8.89 2.02; C 8.91 1.48 3.00; O 8.08 1.99 1.99; C 3.38 5.23 2.82; O 2.74 6.23 2.06; C -0.10 4.78 2.76; O -0.04 3.81 1.71; C 5.44 2.60 2.94; O 5.46 2.99 1.56; C 5.32 7.90 2.97; O 5.44 7.87 1.55; C 1.60 1.72 2.87; O 2.73 1.72 2.05; C 7.58 5.26 2.81; O 8.22 6.24 2.04; C 1.21 8.23 3.18; O 1.72 8.85 2.03"}}, {"copies": 10, "per_nm²": 9.7, "each_further_copy_eV": {"rev-vdW-DF2": 2.67, "r²SCAN+rVV10": 2.57, "optB88-vdW": 2.62, "RPBE": 4.29, "range": "1.72 eV, 57% of their mean size (0.10 eV without RPBE)", "signs": "agree"}, "mean_of_all_copies_eV": {"rev-vdW-DF2": 1.43, "r²SCAN+rVV10": 1.4, "optB88-vdW": 1.33, "RPBE": 2.47}, "in_rev-vdW-DF2": {"copies_by_their_bonds": {"O to 1 Ir": 7, "O to 3 Ir": 2, "O to 2 Ir": 1}, "bonds_to_the_slab_Å": {"O–Ir": "1.96 to 2.27"}, "to_the_nearest_other_copy_Å": "2.63 to 2.86", "mean_bader_charge_e": -0.4, "work_function_eV": 4.13, "largest_move_of_a_slab_atom_Å": 0.11, "the_last_copy_is_bonded": "O to 1 Ir", "the_last_copy's_wavenumbers_cm-1": "160 208 230 294 373 424 1020 1099 1112 1382 1416 1455 2855 2948 3014", "structure_Å": "C 8.53 4.44 2.76; O 9.59 3.91 2.03; C 5.48 -0.08 3.02; O 5.51 0.00 1.59; C 5.43 6.09 3.21; O 5.69 6.76 2.01; C 0.40 0.45 2.83; O -0.06 1.49 2.01; C 2.89 7.54 2.66; O 2.84 6.30 2.02; C -2.65 7.86 2.93; O -2.73 7.87 1.49; C 5.39 3.00 2.77; O 5.42 3.94 1.70; C 2.40 2.74 2.82; O 2.89 1.65 2.06; C 0.40 5.75 3.14; O -0.12 6.51 2.06; C 8.50 1.42 3.26; O 7.80 1.50 2.04"}}, {"copies": 11, "per_nm²": 10.7, "each_further_copy_eV": {"rev-vdW-DF2": 3.0, "r²SCAN+rVV10": 2.9, "optB88-vdW": 2.94, "RPBE": 4.51, "range": "1.61 eV, 48% of their mean size (0.10 eV without RPBE)", "signs": "agree"}, "mean_of_all_copies_eV": {"rev-vdW-DF2": 1.57, "r²SCAN+rVV10": 1.54, "optB88-vdW": 1.48, "RPBE": 2.65}, "in_rev-vdW-DF2": {"copies_by_their_bonds": {"O to 1 Ir": 7, "O to 3 Ir": 2, "O to 2 Ir": 2}, "bonds_to_the_slab_Å": {"O–Ir": "1.95 to 2.33"}, "to_the_nearest_other_copy_Å": "2.63 to 2.79", "mean_bader_charge_e": -0.4, "work_function_eV": 4.11, "largest_move_of_a_slab_atom_Å": 0.12, "the_last_copy_is_bonded": "O to 1 Ir", "the_last_copy's_wavenumbers_cm-1": "194 232 294 307 377 392 984 1106 1123 1386 1443 1449 2882 2915 3014", "structure_Å": "C 8.45 4.59 2.71; O 9.49 3.97 2.01; C 5.51 0.02 3.05; O 5.56 0.05 1.62; C 2.42 4.54 2.74; O 1.39 3.94 2.01; C 5.36 6.24 3.14; O 5.96 6.58 1.93; C 0.02 0.28 2.71; O 0.01 1.49 2.01; C 2.58 7.94 2.70; O 3.44 7.46 1.67; C -2.64 7.91 2.87; O -2.72 7.87 1.44; C 5.44 2.97 2.70; O 5.46 3.96 1.68; C 2.44 1.76 3.34; O 2.97 1.30 2.12; C 0.02 5.94 3.35; O -0.09 6.63 2.12; C 8.52 1.76 3.36; O 7.93 1.42 2.12"}}, {"copies": 12, "per_nm²": 11.6, "each_further_copy_eV": {"rev-vdW-DF2": 4.65, "r²SCAN+rVV10": 4.66, "optB88-vdW": 4.61, "RPBE": 6.17, "range": "1.56 eV, 31% of their mean size (0.05 eV without RPBE)", "signs": "agree"}, "mean_of_all_copies_eV": {"rev-vdW-DF2": 1.83, "r²SCAN+rVV10": 1.8, "optB88-vdW": 1.74, "RPBE": 2.95}, "in_rev-vdW-DF2": {"copies_by_their_bonds": {"O to 1 Ir": 9, "O to 2 Ir": 2, "H to 1 Ir; O to 1 Ir": 1}, "bonds_to_the_slab_Å": {"H–Ir": "1.89", "O–Ir": "1.93 to 2.32"}, "to_the_nearest_other_copy_Å": "2.51 to 2.75", "mean_bader_charge_e": -0.39, "work_function_eV": 4.07, "largest_move_of_a_slab_atom_Å": 0.15, "the_last_copy_is_bonded": "O to 1 Ir", "the_last_copy's_wavenumbers_cm-1": "210 241 298 365 415 505 1071 1094 1151 1396 1409 1432 2894 3037 3130", "structure_Å": "C -1.43 8.47 3.08; O -0.80 8.15 1.88; C 3.46 8.58 3.10; O 3.02 8.52 1.76; C 3.03 2.01 3.35; O 2.43 1.66 2.13; C -1.62 1.85 2.31; O -0.42 1.39 1.90; C 1.23 6.73 3.00; O 1.30 6.31 1.66; C 3.35 4.74 2.70; O 4.24 3.97 1.98; C 1.11 -0.38 3.34; O 1.46 -0.86 2.07; C -1.91 5.63 2.79; O -2.81 6.27 1.94; C 5.68 6.18 3.17; O 5.20 6.76 1.99; C 0.31 3.64 3.10; O 0.17 4.03 1.74; C 6.84 3.52 3.39; O 7.09 3.88 2.06; C 6.21 0.79 2.84; O 5.44 1.56 1.99"}}], "denser_layers": "With 13 copies PET-MAD's relaxations left no such layer: two copies came within bonding distance (20 starts); a copy rose out of contact with the slab (12 starts). DFT didn't try that count. Beyond 11 in the cell further copies bind over 3.5 eV more weakly than a lone one in rev-vdW-DF2, so those rows are forced packings. A real layer may saturate well before that.", "whether_the_methods_agree_on_further_copies": {"margin_eV": 0.05, "on_each_member's_sign": {"agree": 10, "disagree": 0}, "on_each_pair's_order": {"agree": 35, "disagree": 3, "too_close_to_tell": 7}}, "run_times": ["a search for a fragment's layers with the learned potential PET-MAD (176 atoms): 5,682 s on 16 vCPUs (AMD EPYC).", "anneals by molecular dynamics, and relaxations with a learned potential, and not DFT, 10 runs (101 to 156 atoms): 116 to 155 s each on one shared H100.", "relaxations with a learned potential, and not DFT, 10 runs (101 to 156 atoms): 1 to 4 s each on one shared H100.", "rev-vdW-DF2 relaxation of a slab in our DFT code, 43 runs (96 to 156 atoms): 58 to 378 s each on 16 vCPUs (AMD EPYC, Intel Xeon).", "rev-vdW-DF2 single point on a slab in our DFT code, with a search for lower electronic states, 12 runs (96 to 156 atoms): 30 to 662 s each on 16 vCPUs (AMD EPYC).", "r²SCAN+rVV10 single point on a slab in our DFT code, with a search for lower electronic states, 11 runs (96 to 156 atoms): 206 to 342 s each on 16 vCPUs (AMD EPYC).", "optB88-vdW single point on a slab in our DFT code, with a search for lower electronic states, 11 runs (96 to 156 atoms): 52 to 149 s each on 16 vCPUs (AMD EPYC).", "RPBE single point on a slab in our DFT code, with a search for lower electronic states, 11 runs (96 to 156 atoms): 39 to 98 s each on 16 vCPUs (AMD EPYC, Intel Xeon).", "rev-vdW-DF2 force constants of an adsorbate by finite differences in our DFT code, 10 runs (101 to 156 atoms): 619 to 1,026 s each on 16 vCPUs (AMD EPYC)."]}